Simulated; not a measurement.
{"formula": "Hg2BeTe3", "space_group": "Cmc2_1", "property": "point defect", "of": {"defect": "Li on Be's site"}, "method": {"name": "r²SCAN+rVV10 supercell at one k-point, searched from several starting structures in PBEsol, corrected for its size, and set against HSE06's band edges", "program": "VASP 6.6.1, with our DFT code for the band edges and the permittivity, and pydefect 0.10.1 for the correction", "known_error": "Twenty-four acceptors' levels were 0.26 eV from measured ones on average, and mostly too deep; formation energies were 0.5 eV off for Schottky and Frenkel pairs, nearly all in halides, and a like calculation of neutral oxygen vacancies was 0.8 eV off."}, "notes": ["Charges from +1 to −1 were calculated, in a supercell of 48 atoms whose images lie 10.5 Å apart. There, at one mean-value k-point, away from Γ, VASP relaxed eight defect structures with PBEsol, and then, with r²SCAN+rVV10, the best at each charge that the defect held. A relaxation stops, often at its first step in the second functional, once it is predicted to gain under 4 meV more in the first or 8 meV in the second, and that gain is counted. One that runs out of steps may have up to 50 meV left. The size correction (after Kumagai and Oba) uses a static permittivity of 15.8 to 15.9 by axis.", "Only the nearest neighbours are listed, so longer bonds may be left out.", "The remaining notes are on the crystal's structure and ground state.", "Without spin–orbit coupling, a narrow gap in r²SCAN+rVV10 of a compound of Sb, Te, Hg or Tl can be too wide as well as too narrow.", "With spin–orbit coupling a gap in r²SCAN+rVV10 is usually too narrow, so it needn't be nearer the real one than the gap without."], "values": {"host_band_gap_eV": 1.22, "stable_charges": [0, -1], "transition_levels": [{"charges": "0/-1", "above_valence_band_eV": 0.02, "below_conduction_band_eV": 1.2, "kind": "shallow acceptor"}], "formation_energy_with_fermi_level_at_valence_band_top_eV": {"0": 0.76, "-1": 0.78}, "formation_energy_with_fermi_level_in_mid_gap_eV": 0.17, "growth_for_these_energies": {"favours_the_defect": "most", "chemical_potentials_from_elements_at_0_K_eV": {"Li": -1.77, "Be": -0.92}, "in_equilibrium_with": ["the phases into which the crystal would decompose, in its place", "elemental Te", "solid BeTe from the Materials Project", "solid Li₂Te from the Materials Project"]}}, "structure": {"cell": {"a": 13.102, "b": 7.596, "c": 7.195}, "sites": [["Hg", "8b", 0.1584, 0.1696, 0], ["Be", "4a", 0, 0.3459, 0.494], ["Te", "4a", 0, 0.3686, 0.8377], ["Te", "8b", 0.1506, 0.1866, 0.391]], "relaxed_in": "r²SCAN+rVV10", "starting_structure": "a calculated one from the Open Quantum Materials Database"}, "ground_state": {"method": "r²SCAN+rVV10", "program": "our DFT code", "energy_above_hull_meV_per_atom": 13, "magnetic_order": "none"}, "notes_on_the_results": {"notes": ["Aligned by the mean electrostatic potential, HSE06's valence-band top lies 0.22 eV below r²SCAN+rVV10's, and its conduction-band bottom 0.19 eV above r²SCAN+rVV10's, whose gap is 0.81 eV with the supercell's settings. These values leave out spin–orbit coupling, which narrows the ground state's gap by 0.25 eV. Unless it is said below, a deep level stays put while those edges move, so its depth changes by that edge's shift.", "The level (0/−1) is shallow: no deeper state of its hole was found by a search that began in PBEsol, and a hydrogen-like model with a calculated band mass of 0.37 free-electron masses binds it by roughly 0.02 eV.", "At a charge of −1, it has 4 Te at 2.60 Å, where Be had 4 Te at 2.43 to 2.48 Å.", "These energies put the crystal 13 meV per atom above its competing phases of other formulas, which is within the functional's error, so it is taken as level with them, which narrows the chemical potentials' range or fixes them.", "With the Fermi level less than 0.44 eV below the conduction-band bottom its energy is below zero, so it would form until it had pushed the Fermi level back."]}, "run_times": {"this_property": ["Our DFT code, r²SCAN single point, 2 runs (12 atoms): 13 s (36 k-points) and 36 s (120 k-points) on 4 vCPUs (AMD EPYC).", "Our DFT code, r²SCAN single point with band energies (12 atoms, 72 k-points, bands at 76 k-points): 22 s on 16 vCPUs (Intel Xeon).", "Our DFT code, r²SCAN single point with band energies, 2 runs (12 atoms, bands at 4 k-points): 16 s (64 k-points) and 22 s (72 k-points) on 4 vCPUs.", "Our DFT code, HSE06 single point with band energies (12 atoms, 48 k-points, bands at 1 k-point): 4.3 min on 16 vCPUs (AMD EPYC).", "Our DFT code, r²SCAN DFPT Γ-point phonons, permittivity and Born charges with their ground state (12 atoms, 72 k-points, further k-points of its own for the field's response): 1.9 min on 16 vCPUs (AMD EPYC).", "pydefect, finite-size charge corrections, 7 runs: 2 to 3 s each on 4 vCPUs, summing to 19 s.", "Its runs, timed or not, include those on the perfect crystal, and any on an element, but not those behind its hull of competing phases."]}}